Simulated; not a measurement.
{"formula": "Sc4SiTeSe2", "space_group": "P2/m", "property": "plasma frequency and Fermi velocity", "method": {"name": "r²SCAN", "program": "The DFT code and BoltzTraP2 26.3.1", "known_error": "In our tests on 28 metals, its plasma frequencies missed the measured ones by 13% in the median and were mostly too high, most of all in the magnets Fe and FeSn, at 1.7 and 2.6 times the measured."}, "notes": ["BoltzTraP2 interpolated the bands from 871 irreducible k-points. The sums over the Fermi surface are at 300 K, without spin–orbit coupling. The plasma frequency is Drude's, unscreened. All electrons are taken to have one mean free path λ, which isn't calculated. Correlations that make electrons heavier are left out."], "values": {"plasma_frequency_eV": 3.53, "rms_fermi_velocity_1e5_m_per_s": 4.93, "resistivity_times_mean_free_path_1e-16_ohm_m2": 20.7, "lowest_plasma_frequency_eV": 2.73, "highest_plasma_frequency_eV": 4.03, "resistivity_times_mean_free_path_along_best_axis_1e-16_ohm_m2": 16.5, "resistivity_times_mean_free_path_along_worst_axis_1e-16_ohm_m2": 33.4}, "structure": {"cell": {"a": 6.813, "b": 3.919, "c": 6.915, "beta": 109.22}, "sites": [["Sc", "2m", 0.2558, 0, 0.7799], ["Sc", "2n", 0.2412, 0.5, 0.2275], ["Si", "1a", 0, 0, 0], ["Te", "1f", 0, 0.5, 0.5], ["Se", "1e", 0.5, 0.5, 0], ["Se", "1g", 0.5, 0, 0.5]], "relaxed_in": "r²SCAN", "starting_structure": "a calculated one from the Alexandria database"}, "ground_state": {"method": "r²SCAN", "program": "dft", "energy_above_hull_meV_per_atom": 39, "magnetic_order": "none"}, "notes_on_the_results": {"notes": ["The plasma frequency is 4.03 eV at 5° from a, 3.69 along b and 2.73 at 5° from the normal to the ab plane, with a root mean square of 3.53. On their own k-mesh, these sums have 0.43 states per eV and atom at the Fermi level.", "The resistivity times λ is 16.5 × 10⁻¹⁶ Ω m² at 4° from a, 18.3 along b and 33.4 at 4° from the normal to the ab plane, with a harmonic mean of 20.7."]}, "run_times": {"this_property": ["r²SCAN single point with band energies, 5 runs (8 atoms, 250 k-points): from 6 s (bands at 330 k-points) to 16 s (bands at 871 k-points) on 16 vCPUs (AMD EPYC), summing to 52 s.", "BoltzTraP2, band interpolation and Boltzmann transport, 3 runs (8 atoms, 4 bands): from 3 s (126 irreducible k-points) to 4 s (871 irreducible k-points) on 4 vCPUs (AMD EPYC), summing to 10 s.", "Together these used 15 vCPU-minutes."]}}